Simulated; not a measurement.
{"formula": "Ca2Pd3Ga4Si", "space_group": "P-4m2", "property": "orbital make-up of the electronic states", "method": {"name": "r²SCAN, with Löwdin's projections of the states", "program": "our DFT code", "known_error": "In our tests on 61 crystals, our DFT code and VASP agreed within 0.05 eV on a centre and 1 point on a share nine times in ten, but another choice of orbitals often changes a share by 10 to 60% of itself, and typically moves a centre by 0.1 eV, or by 0.3 for an early metal's d and 0.7 for a metal's p."}, "notes": ["Our DFT code projects the states on free atoms' orbitals, made orthogonal by Löwdin's method, and our own script averages over energy, so counts and shares are approximate.", "A shell's centre is the mean energy of the middle 80% of its filled states, over all its element's atoms, and its marks are the means around their 10% and 90% points. Its count includes its share of the bonds, so a formally empty shell has one too.", "Energies are from the Fermi level, and states are counted down to −12 eV, or −17 for Ga 4s, Ga 4p and Si 3p. A shell may have gaps between its marks, so its centre is a mean and needn't be a level. Weight in a distant band can pull a mark far out, and the centre too.", "Densities of states are of both spins, and are converged to about 5%, except beside narrow peaks and in dips. Those at the Fermi level are averaged over about 0.1 eV, so beside a steep edge they take in its tail.", "The rest of the states lies in shells that aren't named, such as most elements' outer s, or in no orbital, as between the atoms. Most metals' empty p shells aren't projected on, so their neighbours' counts and shares take in part of that weight.", "The empty d shell of Ca is projected on for the shares, and not for the counts.", "The d shell of Ca is wide enough to take in part of the neighbours' states, so its weight at the Fermi level can be too high."], "structure": {"cell": {"a": 4.12, "c": 10.95}, "sites": [["Ca", "2g", 0, 0.5, 0.2484], ["Pd", "1a", 0, 0, 0], ["Pd", "2g", 0, 0.5, 0.6349], ["Ga", "1c", 0.5, 0.5, 0.5], ["Ga", "1d", 0, 0, 0.5], ["Ga", "2g", 0, 0.5, 0.8633], ["Si", "1b", 0.5, 0.5, 0]], "relaxed_in": "r²SCAN", "starting_structure": "a calculated one from the Alexandria database"}, "values": {"filled_shells": {"Pd 4d": {"electrons_per_atom": 9.3, "centre_eV": -3.54, "lower_mark_eV": -4.9, "upper_mark_eV": -2.1}, "Ga 4s": {"electrons_per_atom": 1.2, "centre_eV": -6.58, "lower_mark_eV": -9.5, "upper_mark_eV": -1.5}, "Ga 4p": {"electrons_per_atom": 2.3, "centre_eV": -3.14, "lower_mark_eV": -7.3, "upper_mark_eV": -0.4}, "Si 3p": {"electrons_per_atom": 2.9, "centre_eV": -3.75, "lower_mark_eV": -7.7, "upper_mark_eV": -0.9}}, "states_at_the_fermi_level_per_eV_per_atom": 0.4, "mean_states_per_eV_per_atom_in_ranges_from_the_fermi_level": {"−1.5 to 0 eV": 0.39, "−0.3 to 0 eV": 0.43, "0 to 0.3 eV": 0.4, "0 to 1.5 eV": 0.36}, "shares_at_the_fermi_level_percent": {"Ga 4p": 45, "Ca 3d": 17, "Pd 4d": 17, "Ga 4s": 6, "Si 3p": 6, "the rest": 9}, "states_at_the_fermi_level_per_eV_per_atom_of_its_element": {"Ca 3d": 0.35, "Pd 4d": 0.23, "Ga 4s": 0.063, "Ga 4p": 0.44, "Si 3p": 0.23}}, "ground_state": {"method": "r²SCAN", "program": "our DFT code", "energy_above_hull_meV_per_atom": 73, "magnetic_order": "none"}, "repeats": [{"of": "the analysis of the shells", "report": ["Our own script projected VASP's r²SCAN states of our DFT code's structure on free atoms' orbitals, made orthogonal by Löwdin's method, so counts and shares are approximate.", "Filled states per atom, of the shells that this analysis covers, with their centre, and in brackets their mean energies around the 10% and the 90% mark: Pd 4d, 9.4 electrons at −3.53 eV (−4.90 to −2.12); Ga 4s, 1.2 electrons at −6.57 eV (−9.48 to −1.49); Ga 4p, 2.3 electrons at −3.15 eV (−7.32 to −0.44); Si 3p, 2.9 electrons at −3.76 eV (−7.65 to −0.90).", "Energies are from the Fermi level, and states are counted down to −12 eV, or −17 for Ga 4s, Ga 4p and Si 3p. A shell may have gaps between its marks, and a little weight in a distant band can pull either one far out."]}, {"of": "the analysis of the Fermi level", "report": ["Our own script projected VASP's r²SCAN states of our DFT code's structure on free atoms' orbitals, made orthogonal by Löwdin's method, so counts and shares are approximate.", "States at the Fermi level, per eV and per atom of each element: Ca 3d 0.360, Pd 4d 0.238, Ga 4s 0.065, Ga 4p 0.461 and Si 3p 0.241. So the states there are 17% Ca 3d, 17% Pd 4d, 6% Ga 4s, 45% Ga 4p, 6% Si 3p and 9% in other orbitals. The d shell of Ca is wide enough to take in part of its neighbours' states, so its share can be too high.", "All the states, of both spins, per eV and atom: 0.415 at the Fermi level. Below it they average 0.427 over 0.3 eV and 0.391 over 1.5 eV, and above it 0.403 and 0.358.", "Within 1.5 eV of the Fermi level, and averaged over about 0.1 eV, that density is highest (0.50) at the lower end of that range. It is lowest (0.28) at +1.35 eV."]}], "notes_on_the_results": {"notes": ["Within 1.5 eV of the Fermi level the density of states, per eV and atom and averaged over about 0.1 eV, is highest (0.50) at the lower end of that range. Within 1.5 eV of the Fermi level it is lowest (0.28) at +1.35 eV."]}, "run_times": {"this_property": ["Our DFT code, r²SCAN single point with density of states, 2 runs (10 atoms, 324 k-points, 1,536-point k-mesh for the density of states): 30 to 32 s each on 16 vCPUs (AMD EPYC).", "Of these, the runs added for the analysis of the shells (methods run: r²SCAN) used 8.0 vCPU-minutes.", "Of these, the runs added for the analysis of the Fermi level (methods run: r²SCAN) used 8.5 vCPU-minutes.", "A calculation may also rest on runs that weren't added for it."]}}